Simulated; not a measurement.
{"formula": "Ba3Cu2PuO9", "space_group": "C2/m", "property": "relaxed structure and formation energy", "method": {"name": "r²SCAN", "program": "dft", "known_error": "On compounds of Pa to Cm in our tests, with or without rVV10, it missed over 50 measured formation enthalpies by 0.07 to 0.08 eV per atom and 147 volumes by 2.2% on average."}, "notes": ["A learned potential took the relaxation's first steps, and DFT finished it. No distortion of lower symmetry was looked for, except any that an order of spins or orbitals brings, so the crystal may be unstable against one.", "The values with spin–orbit coupling rest on a further run, with no atom moved and the spins started along c. All the others leave it out. With Pa to Cm we haven't tested the coupling's effect on the formation energy against measurement, and it can differ much between functionals and between programs.", "The hull is built from a list of measured and predicted phases of these elements, in the same method. Most of those were relaxed by a learned potential and then loosely by DFT, which in a few left the potential's cell as it was.", "In our tests the cohesive energies of 22 transition metals missed by 0.4 eV per atom on average, and a compound carries its elements' errors in proportion.", "In our tests the cohesive energies of Th to Cm missed by up to 1 eV per atom.", "The density takes Pu's mass number as 244.", "A label such as Ba1 counts that element's sites, in the structure's order.", "The formation energy is relative to bcc Ba, fcc Cu, distorted δ-Pu (not its usual form, antiferromagnetic in r²SCAN, unlike the real metal) and O₂ molecules.", "Our list of phases has no other structure of this formula, so none was compared.", "A partly filled 5f shell has several states in r²SCAN, and a calculation can end in one that is up to 0.1 eV per atom above the lowest, with another gap and another ranking of the magnetic orders. An order of the 5f electrons can distort a crystal far more here than it really does: in our tests it strained a cubic one by 3.5%.", "The moments on plutonium are the spins alone, without the orbital moment, which opposes the spin and is usually as large or larger. The real moments on plutonium, and their order, may be quite different, or they may vanish.", "Plutonium has no stable isotope, so this crystal is radioactive.", "Its gap is called direct or indirect in the zone of the magnetic cell, which is twice as large as the crystal's primitive cell and folds its bands. r²SCAN puts the filled 5f levels of plutonium too high and the empty ones too low, so the real gap may be much wider than r²SCAN's, as it was by 1.5 to 2 eV in our tests of three dioxides.", "r²SCAN can choose the wrong magnetic order, or give one to a crystal that really has none."], "caution": "Some of these results are doubtful; see the notes after them.", "values": {"formation_energy_eV_per_atom": -2.261, "energy_above_hull_meV_per_atom": 35, "cohesive_energy_eV_per_atom": 5.11, "band_gap_eV": 0.63, "gap_is_direct": false, "least_direct_gap_eV": 0.86, "density_g_per_cm3": 7.43, "volume_Å3_per_atom": 13.82, "magnetic_order": "antiferromagnetic", "kind_of_order_is_decided_in_this_method": false, "net_moment_μB_per_formula_unit": 0.0, "formation_energy_with_spin_orbit_eV_per_atom": -2.303, "band_gap_with_spin_orbit_eV": 0.54, "dimensions_of_bonding": 3, "is_polar": false, "nearest_neighbours_Å": {"Cu–O": 1.95, "Pu–O": 1.96, "Ba–O": 2.7}, "neighbours": {"Ba1 and Ba2": "12 O at 2.70 to 3.16 Å [BaO₁₂ cuboctahedron]", "Cu": "6 O (5 at 1.95 to 2.05 and 1 at 2.46 Å) [CuO₆ octahedron, uneven bonds, angles 84 to 95°]", "Pu": "6 O (2 at 1.96 and 4 at 2.03 Å) [PuO₆ octahedron]", "O1 and O2": "2 Cu at 1.95 to 2.02 Å (180° apart) and 4 Ba at 2.70 to 2.91 Å", "O3": "1 Pu at 1.96 Å, 1 Cu at 2.46 Å and 4 Ba (2 at 2.85, 1 at 2.91 and 1 at 2.98 Å)", "O4": "1 Pu at 2.03 Å, 1 Cu at 2.05 Å and 4 Ba (1 at 2.89, 2 at 2.95 and 1 at 3.16 Å)"}, "shortest_distances_of_other_pairs_Å": {"Ba–Cu": 3.25, "Ba–Pu": 3.58, "Cu–Cu": 3.9, "Ba–Ba": 3.91}, "lowest_mixture_of_other_formulas": [{"formula": "Ba2PuO5", "space_group": "C2/c", "share_of_atoms": 0.533, "formation_energy_eV_per_atom": -3.04, "structure_is_from": "Alexandria"}, {"formula": "BaCu2O4", "space_group": "Cmmm", "share_of_atoms": 0.467, "formation_energy_eV_per_atom": -1.446, "structure_is_from": "our own calculations"}], "energy_above_that_mixture_meV_per_atom": 35}, "structure": {"cell": {"a": 10.2, "b": 5.643, "c": 7.218, "beta": 93.51}, "sites": [["Ba", "2a", 0, 0, 0], ["Ba", "4i", 0.3312, 0, 0.6963], ["Cu", "4i", 0.3381, 0, 0.147], ["Pu", "2c", 0, 0, 0.5], ["O", "2b", 0, 0.5, 0], ["O", "4e", 0.25, 0.25, 0], ["O", "4i", 0.1543, 0, 0.352], ["O", "8j", 0.0838, 0.2523, 0.6696]], "relaxed_in": "r²SCAN", "before_relaxation": {"source": "a calculated one from the Alexandria database", "space_group": "P-3m1", "cell": {"a": 5.817, "c": 7.281}, "sites": [["Ba", "1a", 0, 0, 0], ["Ba", "2d", "1/3", "2/3", 0.3069], ["Cu", "2d", "1/3", "2/3", 0.8527], ["Pu", "1b", 0, 0, 0.5], ["O", "3e", 0.5, 0, 0], ["O", "6i", 0.1634, 0.8366, 0.6613]]}}, "notes_on_the_results": {"notes": ["The crystal's relaxation began in space group P-3m1 with 15 atoms in the primitive cell, and didn't keep that symmetry.", "Through its 12 O, Ba1 shares faces with 6 Ba, 6 Cu and 2 Pu, and corners with 12 Ba. Through its 12 O, Ba2 shares faces with 6 Ba, 5 Cu and 3 Pu, and corners with 12 Ba. Through its 6 O, Cu shares faces with 8 Ba, and corners with 3 Cu (Cu–O–Cu 180°) and 3 Pu. Through its 6 O, Pu shares faces with 8 Ba, and corners with 6 Cu.", "The magnetic order is undecided, since the states that were compared may fill their orbitals differently.", "Against the structure on which the magnetic orders were first compared, the lowest one's relaxation strains the crystal by up to 4.6% and shifts atoms by up to 0.14 Å."]}, "run_times": {"relaxation_and_ground_state": ["The learned potential PET-OMat, first guess at the structure, which DFT may not use (15 atoms): 13 s on 4 vCPUs (AMD EPYC).", "r²SCAN single point, 8 runs (15 atoms): from 13 s (144 k-points, light settings) to 1.7 min (144 k-points, spin-polarised, light settings) on 4 vCPUs (Intel Xeon), summing to 6.9 min.", "r²SCAN single point, 28 runs (spin-polarised): from 20 s (15 atoms, 100 k-points, light settings) to 6.0 min (30 atoms, 288 k-points) on 16 vCPUs (Intel Xeon), summing to 38 min.", "r²SCAN relaxation, 4 runs (spin-polarised): from 1.7 min (15 atoms, 240 k-points, 7 steps) to 9.8 min (30 atoms, 48 k-points, 11 steps) on 16 vCPUs (Intel Xeon), summing to 16 min.", "r²SCAN single point with band energies, 4 runs (30 atoms, spin-polarised): from 68 s (32 k-points, bands at 14 k-points) to 6.9 min (288 k-points, bands at 54 k-points) on 16 vCPUs (Intel Xeon), summing to 19 min.", "r²SCAN+SOC single point with band energies (30 atoms, 32 k-points, bands at 14 k-points): 35 min on 16 vCPUs (Intel Xeon).", "Together these used 29 vCPU-hours."]}}